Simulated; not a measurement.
{"formula": "NaZnPO4", "space_group": "I-4", "property": "spin–orbit splittings at the band edges", "method": {"name": "r²SCAN with spin–orbit coupling", "program": "dft", "known_error": "In our tests on 11 semiconductors with no atom heavier than tellurium, r²SCAN's split-off energies were typically 5% under the measured ones (in Carrier and Wei, arXiv:cond-mat/0403409), while its gaps are usually too narrow, and its spin splittings have had only one test against measurement (Sakano et al., arXiv:1205.3005)."}, "notes": ["The bands, and so the gap, were made self-consistent with spin–orbit coupling, with no atom moved.", "Coordinates of k are in the reciprocal axes of the conventional cell.", "The remaining notes are on the crystal's structure and ground state.", "The gap in r²SCAN is typically 20 to 30% too narrow, by our tests."], "caution": "The crystal's structure or ground state is in some doubt; see the notes after the results.", "values": {"r²SCAN_gap_without_the_coupling_eV": 4.69, "r²SCAN_gap_with_the_coupling_eV": 4.69, "valence_top_at": "zone-boundary point k = (0.5, 0.5, 0)", "conduction_bottom_at": "Γ", "valence_spin_splitting_meV": 0, "valence_spin_splitting_coefficient_α_eV_Å": "under 0.05", "conduction_spin_splitting_meV": 0, "conduction_spin_splitting_coefficient_α_eV_Å": "under 0.05"}, "structure": {"cell": {"a": 5.091, "c": 7.42}, "sites": [["Na", "2a", 0, 0, 0], ["Zn", "2b", 0, 0, 0.5], ["P", "2c", 0, 0.5, 0.25], ["O", "8g", 0.1456, 0.2951, 0.3659]], "relaxed_in": "r²SCAN", "starting_structure": "a calculated one from the Open Quantum Materials Database"}, "ground_state": {"method": "r²SCAN", "program": "dft", "energy_above_hull_meV_per_atom": 9, "magnetic_order": "none"}, "notes_on_the_results": {"notes": ["Without the coupling, neither edge is a threefold level that lies clear of the other bands, so no split-off energy is given.", "Spins at the valence edge: the band's two branches lie within 1 meV of each other. Near the zone-boundary point k = (0.5, 0.5, 0) they have no splitting that is linear in k, or one with a coefficient under 0.05 eV Å. The fit gives about 0.025, which is too small to be resolved here.", "Spins at the conduction edge: the band's two branches lie within 1 meV of each other. Near Γ they have no splitting that is linear in k, or one with a coefficient under 0.05 eV Å.", "The remaining notes are on the crystal's structure and ground state.", "The crystal lies 9 meV per atom above another structure of this formula, in space group P2_1/c."]}, "run_times": {"this_property": ["r²SCAN+SOC single point with band energies (7 atoms, 5×5×5 k-mesh, with a search for the band edges over many further k-points): 10 s on 16 vCPUs (Intel Xeon)."]}}